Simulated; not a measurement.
{"formula": "GaN0.979Sb0.021", "space_group": "P6_3mc", "property": "random alloy", "of": {"alloy": "GaN1-xSbx", "x": 0.021}, "method": {"name": "r²SCAN on a special quasirandom cell of 96 atoms, at 0 K and without the entropy of mixing; the gap is HSE06's without spin–orbit coupling, self-consistent on one k-point, plus what a dense mesh adds in the end members, and with degenerate band edges averaged", "program": "The DFT code, and icet 4.0 for the arrangement", "known_error": "In our tests on 14 alloys of tetrahedral semiconductors, the gap (with spin–orbit coupling, where that was calculated) was on average 0.2 eV narrower than the measured one (mostly at low temperature)."}, "notes": ["In our tests two codes' mixing energies differed by up to 1.3 meV per atom, which here would be 0.13 eV in the interaction parameter.", "The cell holds a single Sb atom, so it shows an isolated impurity and no clusters.", "The distances are means over each shared site's 4 nearest atoms."], "caution": "Some of these results are doubtful; see the notes after them.", "structure": {"cell": {"a": 3.206, "c": 5.225}, "sites": [["Ga", "2b", "1/3", "2/3", 0], [{"N": 0.979, "Sb": 0.021}, "2b", "1/3", "2/3", 0.3766]], "relaxed_in": "r²SCAN", "starting_structure": "one between the relaxed GaN and GaSb, both begun in the structure of GaN, which is a calculated one from the Materials Project"}, "values": {"band_gap_eV": 2.23, "band_gap_with_spin_orbit_eV": 2.14, "gap_type": null, "bowing_at_this_x_eV": null, "end_members_gaps_in_this_structure_eV": {"GaN": 3.2, "GaSb": 0.71}, "mixing_energy_meV_per_atom": 56.8, "interaction_parameter_eV_per_shared_site": 5.564, "formation_energy_eV_per_atom": -0.588, "density_g_per_cm3": 6.14, "volume_Å3_per_atom": 11.63, "volume_above_vegards_law_percent": 0.0, "mean_nearest_neighbour_distances_Å": {"Ga–N": 1.96, "Ga–Sb": 2.38}}, "ground_state": {"method": "r²SCAN", "program": "dft", "energy_above_hull_meV_per_atom": 57}, "notes_on_the_results": {"notes": ["The valence top has only 20% of its weight at Γ. So the gap is neither direct nor indirect, and may be that of an impurity level within GaN's gap.", "The gap with spin–orbit coupling is HSE06's, less the 0.09 eV that the coupling takes from r²SCAN's gap in this cell.", "The bowing has no value, since a band edge is unlike the end members'. Taken as they stand, the gaps would give 44.76 eV.", "The structure is the supercell's average, in GaN's symmetry, and the atoms lie up to 0.46 Å from its sites. A learned potential took the relaxation's first steps, and DFT finished it.", "The formation energy is relative to α-Ga, N₂ molecules and rhombohedral Sb."]}, "run_times": {"this_property": ["r²SCAN single point, 2 runs (4 atoms): 4 s (245 k-points, spin-polarised) and 5 s (1,008 k-points) on 4 vCPUs (Intel Xeon).", "r²SCAN relaxation (4 atoms, 245 k-points, 4 steps): 4 s on 4 vCPUs (Intel Xeon).", "r²SCAN single point with band energies, 2 runs (4 atoms, 245 k-points): 5 s (bands at 3 k-points) and 7 s (bands at 125 k-points) on 4 vCPUs (Intel Xeon).", "The learned potential PET-MAD, first guess at the structure, which DFT may not use (4 atoms): 8 s on 4 vCPUs (Intel Xeon).", "r²SCAN single point, 4 runs (4 atoms): from 4 s (192 k-points) to 10 s (108 k-points, spin-polarised) on 4 vCPUs (AMD EPYC), summing to 26 s.", "r²SCAN relaxation (4 atoms, 196 k-points, 4 steps): 6 s on 4 vCPUs (AMD EPYC).", "r²SCAN relaxation (96 atoms, 2×2×2 k-mesh, 4 steps): 23 s on 16 vCPUs (AMD EPYC).", "r²SCAN single point with band energies, 5 runs: from 3 s (4 atoms, 245 k-points, bands at 3 k-points) to 19 s (96 atoms, 1 k-point, bands at 1 k-point) on 4 vCPUs (AMD EPYC), summing to 35 s.", "The learned potential PET-MAD, relaxations of the shaken end members, with the choice of their supercell (96 atoms): 30 s on 4 vCPUs (Intel Xeon).", "HSE06 single point with band energies, 4 runs (4 atoms, bands at 3 k-points): from 11 s (245 k-points) to 27 s (24 k-points) on 16 vCPUs (Intel Xeon), summing to 84 s.", "icet and the learned potential PET-MAD, search for a special quasirandom structure, and its relaxation to start DFT from (96 atoms): 48 s on 4 vCPUs (AMD EPYC).", "r²SCAN+SOC single point with band energies, 2 runs (4 atoms, 24 k-points, bands at 3 k-points): 4 to 7 s each on 4 vCPUs (AMD EPYC).", "r²SCAN+SOC single point with band energies (96 atoms, 1 k-point, bands at 1 k-point): 39 s on 16 vCPUs (Intel Xeon).", "HSE06 single point with unfolded bands (96 atoms, 1 k-point, bands at 1 k-point): 6.5 min on 16 vCPUs (Intel Xeon).", "Together these used 2.6 vCPU-hours.", "Its runs, timed or not, include those on its pure end members."]}}